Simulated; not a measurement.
{"formula": "VRuRh2", "space_group": "P4/mmm", "property": "Bader charges", "method": {"name": "r²SCAN, with Bader's analysis of the density", "program": "our DFT code", "known_error": "In our tests on over 100 crystals, our DFT code's and VASP's mean charges of an element differed by 0.01 e in the median, and by about 0.3 e at most, in perchlorates, where our DFT code's match a calculation with all the electrons."}, "notes": ["A Bader charge is not an oxidation state: in a salt it's usually smaller, and in an alloy it also counts how the atoms share the space.", "Our own script averages the atoms' charges, and gives any maximum of the density on a bond between two like atoms of a non-metal or metalloid to those atoms.", "Electrons between the atoms, as in an electride, count as an atom's unless the density has a maximum there."], "structure": {"cell": {"a": 3.756, "c": 3.805}, "sites": [["V", "1a", 0, 0, 0], ["Ru", "1c", 0.5, 0.5, 0], ["Rh", "2e", 0, 0.5, 0.5]], "relaxed_in": "r²SCAN", "starting_structure": "a calculated one from the Alexandria database"}, "values": {"mean_charges_e": {"V": 1.26, "Ru": -0.26, "Rh": -0.5}, "mean_basin_volumes_Å3": {"V": 9.1, "Ru": 14.8, "Rh": 14.9}}, "ground_state": {"method": "r²SCAN", "program": "our DFT code", "energy_above_hull_meV_per_atom": 33, "magnetic_order": "none"}, "run_times": {"this_property": ["Our DFT code, r²SCAN single point with Bader charges (4 atoms, 3,920 k-points): 17 s on 4 vCPUs (AMD EPYC)."]}}